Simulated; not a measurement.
{"formula": "Zn3MnS4", "space_group": "P-43m", "property": "altermagnetism and spin splitting", "method": {"name": "r²SCAN", "program": "dft", "known_error": "Its classing of a given order agreed with a second analysis for all 137 antiferromagnets in our tests, so it is as sure as the calculated order and structure."}, "notes": ["The remaining notes are on the crystal's structure and ground state.", "r²SCAN can choose the wrong magnetic order, or give one to a crystal that really has none."], "caution": "The crystal's structure or ground state is in some doubt; see the notes after the results.", "values": {"is_altermagnet": false, "largest_spin_moment_within_a_sphere_μB": 4.18}, "structure": {"cell": {"a": 5.44}, "sites": [["Zn", "3c", 0, 0.5, 0.5], ["Mn", "1a", 0, 0, 0], ["S", "4e", 0.2546, 0.2546, 0.2546]], "relaxed_in": "r²SCAN", "starting_structure": "a calculated one from the Alexandria database"}, "ground_state": {"method": "r²SCAN", "program": "dft", "energy_above_hull_meV_per_atom": 17, "magnetic_order": "antiferromagnetic"}, "notes_on_the_results": {"notes": ["In the calculated order, spins are opposed in 2/3 of the Mn–Mn pairs at 5.44 Å and in 2/3 at 7.69 Å. The real crystal's pattern can be another.", "It isn't an altermagnet, since a translation takes one spin's atoms to the other's, which makes the two spins' bands the same at every k-point. None of the orders that were searched is one.", "The remaining notes are on the crystal's structure and ground state.", "Another structure of this formula, one from the Materials Project in space group P3m1, lies 6 meV per atom below the crystal.", "Without a U, the gap in r²SCAN of a compound with moments on an open d shell can be several times too narrow."]}}